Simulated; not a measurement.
{"formula": "C6H3Br3N2", "space_group": "Pca2_1", "property": "spin–orbit splittings at the band edges", "method": {"name": "r²SCAN with spin–orbit coupling", "program": "dft", "known_error": "In our tests on 11 semiconductors with no atom heavier than tellurium, r²SCAN's split-off energies were typically 5% under the measured ones (in Carrier and Wei, arXiv:cond-mat/0403409), while its gaps are usually too narrow, and its spin splittings have had only one test against measurement (Sakano et al., arXiv:1205.3005)."}, "notes": ["The bands, and so the gap, were made self-consistent with spin–orbit coupling, with no atom moved.", "Coordinates of k are in the reciprocal axes of the conventional cell.", "The remaining notes are on the crystal's structure and ground state.", "In a crystal of molecules, the gap in r²SCAN+rVV10 was typically 35 to 45% narrower than by G₀W₀ in our tests."], "values": {"r²SCAN_gap_without_the_coupling_eV": 3.77, "r²SCAN_gap_with_the_coupling_eV": 3.77, "valence_top_at": "near k = (0.08, 0.5, 0)", "conduction_bottom_at": "zone-boundary point k = (0.5, 0.5, 0)", "valence_spin_splitting_meV": 3, "valence_spin_splitting_coefficient_α_eV_Å": "under 0.05", "conduction_spin_splitting_meV": 0}, "structure": {"cell": {"a": 7.612, "b": 7.039, "c": 15.583}, "sites": [["C", "4a", 0.0938, 0.1229, 0], ["C", "4a", 0.1097, 0.4108, 0.3086], ["C", "4a", 0.1589, 0.2808, 0.0406], ["C", "4a", 0.1739, 0.3269, 0.6805], ["C", "4a", 0.207, 0.3737, 0.2502], ["C", "4a", 0.2194, 0.0226, 0.1126], ["H", "4a", 0.024, 0.445, 0.3606], ["H", "4a", 0.0611, 0.2469, 0.7045], ["H", "4a", 0.1228, 0.4555, 0.6505], ["N", "4a", 0.1321, 0.9625, 0.0454], ["N", "4a", 0.2418, 0.2137, 0.1137], ["Br", "4a", 0.0286, 0.8891, 0.3966], ["Br", "4a", 0.1474, 0.5393, 0.0171], ["Br", "4a", 0.1908, 0.8684, 0.6993]], "relaxed_in": "r²SCAN+rVV10", "starting_structure": "a measured one from the Crystallography Open Database"}, "ground_state": {"method": "r²SCAN+rVV10", "program": "dft", "energy_above_hull_meV_per_atom": 469, "magnetic_order": "none"}, "notes_on_the_results": {"notes": ["Without the coupling, neither edge is a threefold level that lies clear of the other bands, so no split-off energy is given.", "Spins at the valence edge: the band's two branches lie 2.8 meV apart. The edge lies 0.069 Å⁻¹ from the zone-boundary point k = (0, 0.5, 0), where time reversal makes them meet, and 1.1 meV higher than the band there. Near that point they have no splitting that is linear in k, or one with a coefficient under 0.05 eV Å. The fit gives about 0.024, which is too small to be resolved here.", "Spins at the conduction edge: the band's two branches lie within 1 meV of each other. At the zone-boundary point k = (0.5, 0.5, 0) the level is fourfold, or nearly, so no one linear coefficient describes it."]}, "run_times": {"this_property": ["r²SCAN single point, 2 runs (56 atoms): 26 s (18 k-points) and 32 s (48 k-points) on 16 vCPUs (Intel Xeon).", "r²SCAN single point with band energies, 2 runs (56 atoms, 18 k-points): 33 s (bands at 15 k-points) and 34 s (bands at 23 k-points) on 16 vCPUs (Intel Xeon).", "r²SCAN+SOC single point with band energies (56 atoms, 18 k-points, with a search for the band edges over many further k-points): 5.5 min on 16 vCPUs (Intel Xeon).", "Together these used 2.0 vCPU-hours."]}}